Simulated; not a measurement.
{"formula": "ZrCoIrAl", "space_group": "F-43m", "property": "orbital make-up of the electronic states", "method": {"name": "r²SCAN, with Löwdin's projections of the states", "program": "our DFT code", "known_error": "In our tests on 61 crystals, our DFT code and VASP agreed within 0.05 eV on a centre and 1 point on a share nine times in ten, but another choice of orbitals often changes a share by 10 to 60% of itself, and typically moves a centre by 0.1 eV, or by 0.3 for an early metal's d and 0.7 for a metal's p."}, "notes": ["Our DFT code projects the states on free atoms' orbitals, made orthogonal by Löwdin's method, and our own script averages over energy, so counts and shares are approximate.", "A shell's centre is the mean energy of the middle 80% of its filled states, over all its element's atoms, and its marks are the means around their 10% and 90% points. Its count includes its share of the bonds, so a formally empty shell has one too.", "Energies are from the Fermi level, and states are counted down to −12 eV, or −17 for Zr 4d and Al 3p. A shell may have gaps between its marks, so its centre is a mean and needn't be a level. Weight in a distant band can pull a mark far out, and the centre too.", "Densities of states are of both spins, and are converged to about 5%, except beside narrow peaks and in dips. Those at the Fermi level are averaged over about 0.1 eV, so beside a steep edge they take in its tail.", "The rest of the states lies in shells that aren't named, such as most elements' outer s, or in no orbital, as between the atoms. Most metals' empty p shells aren't projected on, so their neighbours' counts and shares take in part of that weight.", "These states are calculated without spin–orbit coupling, which would split Ir 5d.", "The remaining notes are on the crystal's structure and ground state.", "r²SCAN can give a metal moments that are too large, or that the real one lacks, and can choose the wrong order."], "structure": {"cell": {"a": 6.231}, "sites": [["Zr", "4a", 0, 0, 0], ["Co", "4c", 0.25, 0.25, 0.25], ["Ir", "4d", 0.75, 0.75, 0.75], ["Al", "4b", 0.5, 0.5, 0.5]], "relaxed_in": "r²SCAN", "starting_structure": "a calculated one from the Open Quantum Materials Database"}, "values": {"filled_shells": {"Zr 4d": {"electrons_per_atom": 3.1, "centre_eV": -3.11, "lower_mark_eV": -5.8, "upper_mark_eV": -0.9}, "Co 3d": {"electrons_per_atom": 7.8, "centre_eV": -2.16, "lower_mark_eV": -3.9, "upper_mark_eV": -1.0}, "Ir 5d": {"electrons_per_atom": 8.0, "centre_eV": -3.33, "lower_mark_eV": -5.0, "upper_mark_eV": -1.6}, "Al 3p": {"electrons_per_atom": 2.4, "centre_eV": -3.57, "lower_mark_eV": -5.9, "upper_mark_eV": -0.8}}, "states_at_the_fermi_level_per_eV_per_atom": 0.29, "mean_states_per_eV_per_atom_in_ranges_from_the_fermi_level": {"−1.5 to 0 eV": 0.74, "−0.3 to 0 eV": 0.25, "0 to 0.3 eV": 0.31, "0 to 1.5 eV": 0.39}, "shares_at_the_fermi_level_percent": {"Zr 4d": 25, "Co 3d": 22, "Ir 5d": 21, "Al 3p": 20, "the rest": 12}, "states_at_the_fermi_level_per_eV_per_atom_of_its_element": {"Zr 4d": 0.29, "Co 3d": 0.25, "Ir 5d": 0.24, "Al 3p": 0.23}}, "ground_state": {"method": "r²SCAN", "program": "our DFT code", "energy_above_hull_meV_per_atom": 0, "magnetic_order": "antiferromagnetic"}, "notes_on_the_results": {"notes": ["Within 1.5 eV of the Fermi level the density of states, per eV and atom and averaged over about 0.1 eV, is highest (1.58) at the lower end of that range. Within 1.5 eV of the Fermi level it is lowest (0.045) at +1.00 eV."]}, "run_times": {"this_property": ["Our DFT code, r²SCAN single point with density of states (8 atoms, 384 k-points, 2,475-point k-mesh for the density of states, spin-polarised): 28 s on 16 vCPUs (AMD EPYC)."]}}